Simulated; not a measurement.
{"formula": "FeAl2I8", "space_group": "C2/m", "property": "band gap", "method": {"name": "HSE06, without phonons or spin–orbit coupling, but for the values that name the coupling", "program": "dft", "known_error": "In our tests on 44 magnetic insulators of 3d metals, HSE06 missed the measured gap, mostly an edge of absorption, by 0.7 eV on average, and was usually too wide."}, "notes": ["Whether the gap is direct is judged in the zone of the magnetic cell, which is twice as large as the crystal's primitive cell and folds its bands.", "Excitations within a partly filled d shell can absorb light far below this gap.", "That is with the moments along c, and is only an estimate, since a magnet's band edges may be other states in the two methods.", "The remaining notes are on the crystal's structure and ground state.", "r²SCAN+U+rVV10 can choose the wrong magnetic order, or give one to a crystal that really has none."], "caution": "The crystal's structure or ground state is in some doubt; see the notes after the results.", "values": {"band_gap_eV": 3.28, "gap_type": "direct", "least_direct_gap_eV": 3.28, "band_gap_with_spin_orbit_eV": 3.03, "sizes_of_the_largest_moments_within_atomic_spheres_μB": {"Fe": 3.66}}, "structure": {"cell": {"a": 14.387, "b": 8.677, "c": 6.797, "beta": 87.77}, "sites": [["Fe", "2a", 0, 0, 0], ["Al", "4i", 0.1724, 0, 0.3796], ["I", "4i", 0.1714, 0, 0.7573], ["I", "4i", 0.3401, 0, 0.268], ["I", "8j", 0.082, 0.2286, 0.2397]], "relaxed_in": "r²SCAN+U+rVV10 (U = 2.5 eV on Fe)", "starting_structure": "a calculated one, made by putting other elements into a structure from the Materials Project or the Crystallography Open Database and relaxing it with the learned potential PET-OMat"}, "ground_state": {"method": "r²SCAN+U+rVV10", "program": "dft", "energy_above_hull_meV_per_atom": 0, "band_gap_eV": 2.45, "band_gap_with_spin_orbit_eV": 2.2, "magnetic_order": "antiferromagnetic"}, "notes_on_the_results": {"notes": ["The gap with spin–orbit coupling is HSE06's, less the 0.25 eV that the coupling takes from the gap in r²SCAN+U+rVV10 on this structure.", "The remaining notes are on the crystal's structure and ground state.", "The crystal's relaxation moved far from the starting structure.", "The ground state's band edges weren't searched for again with spin–orbit coupling, so its gap with that may be too wide."]}, "run_times": {"this_property": ["HSE06 single point with band energies (22 atoms, 12 k-points, bands at 6 k-points, spin-polarised): 2.0 min on 32 vCPUs (Intel Xeon)."]}}